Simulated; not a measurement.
{"formula": "CeOs2", "space_group": "P6_3/mmc", "property": "electron–phonon coupling and superconductivity", "method": {"name": "An attempt at harmonic phonons and their coupling to the electrons by linear response in r²SCAN, without spin–orbit coupling", "program": "dft", "known_error": "In our tests, several metals that have been made had an imaginary phonon in PBEsol, and of the 48 that didn't, three had one in r²SCAN."}, "notes": ["The remaining notes are on the crystal's structure and ground state.", "r²SCAN leaves the 4f electron of trivalent Ce at the Fermi level, which can make an insulator a metal. A partly filled 4f shell has several states in r²SCAN, and a calculation can end in one that is up to 0.1 eV per atom above the lowest."], "values": {"electron_phonon_coupling_lambda": null, "superconducting_temperature_K": null}, "structure": {"cell": {"a": 5.301, "c": 8.985}, "sites": [["Ce", "4f", "1/3", "2/3", 0.0704], ["Os", "2a", 0, 0, 0], ["Os", "6h", 0.8297, 0.6594, 0.25]], "relaxed_in": "r²SCAN", "starting_structure": "a calculated one from the Materials Project"}, "ground_state": {"method": "r²SCAN", "program": "dft", "energy_above_hull_meV_per_atom": 0, "magnetic_order": "none"}, "notes_on_the_results": {"notes": ["No value is given. In r²SCAN it has an imaginary harmonic phonon, of 1.3i meV at Γ, which is small enough to be an error of the meshes or the functional. Over the two modes of that frequency, Ce has 50% of the atoms' mean square displacement and Os 50%. That displacement is 97% in the plane of a and b. Of the mean square motion between Ce and its nearest neighbours (Os and Ce), 23% is along the bonds and the rest across them. There were 2 runs, in which the phonons' mesh, the k-points and the Fermi surface's mesh stood for supercells of the following widths. At 16, 32 and 95 Å, a calculated phonon was imaginary, at 1.5i meV. At 16, 48 and 95 Å, a calculated phonon was imaginary, at 1.3i meV. r²SCAN treats the f electrons of Ce as ordinary band electrons, which is wrong where they are nearly localised. Spin–orbit coupling is left out, which may matter with Ce and Os."]}, "run_times": {"this_property": ["r²SCAN single point, 2 runs (12 atoms): 9 s (75 k-points) and 39 s (600 k-points) on 4 vCPUs (Intel Xeon).", "r²SCAN relaxation (12 atoms, 245 k-points, 3 steps): 8 s on 16 vCPUs (Intel Xeon).", "r²SCAN DFPT electron–phonon coupling with its ground state, Boltzmann resistivity and Eliashberg equations, completed despite an imaginary phonon, 2 runs (12 atoms, 18-point q-mesh, 3,888-point fine k- and q-mesh): 26 min (144 k-points) and 33 min (486 k-points) on 60 vCPUs (Intel Xeon).", "Together these used 59 vCPU-hours."]}}